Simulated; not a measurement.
{"formula": "ZnNiAlO4", "space_group": "C2/c", "property": "orbital make-up of the electronic states", "method": {"name": "r²SCAN+U (U = 2.4 eV on Ni), with Löwdin's projections of the states", "program": "our DFT code", "known_error": "In our tests on eleven compounds of Cr to Ni, VASP's U, which acts on other orbitals than our DFT code's, gave the d states 1 to 9 points more of the valence edge, in one made the lowest empty state another band's, and moved the d states' centre up by up to 0.4 eV and the anion's p down by up to 0.6 in the five where those were compared, while another choice of orbitals often changes a share by 10 to 60% of itself."}, "notes": ["Our DFT code projects the states on free atoms' orbitals, made orthogonal by Löwdin's method, and our own script averages over energy, so counts and shares are approximate.", "A shell's centre is the mean energy of the middle 80% of its filled states, over all its element's atoms, and its marks are the means around their 10% and 90% points. Its count includes its share of the bonds, so a formally empty shell has one too.", "What a shell has below the lowest energy that is counted, as in the 2s bands of N, O and F, is left out, so its count can be short.", "In our tests against measurement (in arXiv:1505.05245 and arXiv:2007.11150), r²SCAN put the d states of Zn and Cd 1.6 to 3.2 eV too high.", "Energies are from the valence-band top, and states are counted down to −12 eV, or −17 for Zn 3d. A shell may have gaps between its marks, so its centre is a mean and needn't be a level. Weight in a distant band can pull a mark far out, and the centre too.", "The U lowers the filled states of the shell that it acts on and raises the empty ones, so these figures depend on its size.", "The shares of the highest filled and the lowest empty state are means over any states that are degenerate with them. Those within 0.3 eV can differ, since a flatter band nearby can outweigh that state.", "The rest of the states lies in shells that aren't named, such as most elements' outer s, or in no orbital, as between the atoms. Most metals' empty p shells aren't projected on, so their neighbours' counts and shares take in part of that weight.", "The remaining notes are on the crystal's structure and ground state.", "In our tests on oxides, the gap in r²SCAN with a U missed measured ones by 0.5 eV on average, and was about as often too wide as too narrow.", "r²SCAN+U can choose the wrong magnetic order, or give one to a crystal that really has none.", "With a U, an order of the d orbitals can distort a crystal far more than it really does."], "caution": "The crystal's structure or ground state is in some doubt; see the notes after the results.", "structure": {"cell": {"a": 8.001, "b": 8.002, "c": 5.756, "beta": 133.04}, "sites": [["Zn", "4e", 0, 0.3816, 0.25], ["Ni", "4c", 0.25, 0.25, 0], ["Al", "4a", 0, 0, 0], ["O", "8f", 0.0113, 0.2339, 0.9935], ["O", "8f", 0.2181, 0.0119, 0.9595]], "relaxed_in": "r²SCAN+U (U = 2.4 eV on Ni)", "starting_structure": "a guess, made by putting other elements into a structure that a learned potential had relaxed, and scaling its cell"}, "values": {"filled_shells": {"Zn 3d": {"electrons_per_atom": 9.9, "centre_eV": -4.98, "lower_mark_eV": -6.3, "upper_mark_eV": -2.7}, "Al 3p": {"electrons_per_atom": 0.6, "centre_eV": -4.99, "lower_mark_eV": -6.8, "upper_mark_eV": -2.3}, "Ni 3d": {"electrons_per_atom": 8.1, "centre_eV": -3.57, "lower_mark_eV": -6.1, "upper_mark_eV": -1.6}, "O 2p": {"electrons_per_atom": 5.2, "centre_eV": -3.76, "lower_mark_eV": -6.6, "upper_mark_eV": -1.4}}, "shares_within_0.3_eV_of_the_valence_band_top_percent": {"O 2p": 68, "Ni 3d": 27, "Zn 3d": 3, "the rest": 3}, "shares_within_0.3_eV_of_the_conduction_band_bottom_percent": {"O 2p": 51, "Ni 3d": 40, "Al 3p": 2, "Zn 3d": 1, "the rest": 5}, "shares_of_the_highest_filled_state_percent": {"O 2p": 70, "Ni 3d": 26, "Zn 3d": 2, "the rest": 2}, "shares_of_the_lowest_empty_state_percent": {"O 2p": 47, "Ni 3d": 42, "Al 3p": 2, "Zn 3d": 2, "the rest": 7}}, "ground_state": {"method": "r²SCAN+U", "program": "our DFT code", "energy_above_hull_meV_per_atom": 0, "magnetic_order": "antiferromagnetic", "kind_of_order_is_decided_in_this_method": false}, "notes_on_the_results": {"notes": ["The remaining notes are on the crystal's structure and ground state.", "The crystal's relaxation began in space group Imma with 14 atoms in the primitive cell, and didn't keep that symmetry.", "Against the structure on which the magnetic orders were first compared, the lowest one's relaxation strains the crystal by up to 3.0% and shifts atoms by up to 0.07 Å.", "The electrons with a U may settle in several states, and this is the lowest that a search found in this cell."]}, "run_times": {"this_property": ["Our DFT code, r²SCAN+U single point with density of states (28 atoms, 100 k-points, 700-point k-mesh for the density of states, spin-polarised): 12 min on 16 vCPUs (AMD EPYC)."]}}